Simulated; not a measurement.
{"formula": "Ca3SbP", "space_group": "C2/m", "property": "Mössbauer parameters", "of": {"nucleus": "121Sb"}, "method": {"name": "r²SCAN+rVV10", "program": "dft", "known_error": "In our tests its isomer shifts missed 16 measured ones by 0.5 mm/s on average, and its quadrupole couplings missed 83 measured ones of various elements, three of them Sb's, by 10% in the median."}, "notes": ["The parameters are for atoms at rest. Velocities are for the γ ray of 37.13 keV. The coupling is eQVzz, for the ground level's tabulated quadrupole moment Q of −543 mb (Stone, IAEA, INDC(NDS)-0833, 2021).", "The isomer shift is against InSb, from the density at the nucleus by a straight line that is fitted to the measured shifts of 16 sites. In our tests that line put InSb itself at +0.47 mm/s, and not at zero. How well it ranks similar crystals hasn't been tested.", "Spin–orbit coupling is left out, which can move the gradients at and beside Sb. In our tests it moved some heavy elements' by next to nothing, and Bi's in Bi₂Se₃ by over half.", "The remaining notes are on the crystal's structure and ground state.", "Without spin–orbit coupling, a narrow gap in r²SCAN+rVV10 of a compound of Sb, Te, Hg or Tl can be too wide as well as too narrow."], "caution": "The crystal's structure or ground state is in some doubt; see the notes after the results.", "values": {"sites": {"Sb": {"isomer_shift_mm_per_s": 1.55, "quadrupole_coupling_mm_per_s": -1.37, "Vzz_1e21_V_per_m2": 3.13, "asymmetry": 0.54, "Vzz_axis": "along b"}}}, "structure": {"cell": {"a": 8.537, "b": 14.49, "c": 5.125, "beta": 106.05}, "sites": [["Ca", "4g", 0, 0.1284, 0], ["Ca", "8j", 0.1695, 0.3708, 0.3559], ["Sb", "4i", 0.3042, 0, 0.1389], ["P", "4h", 0, 0.2153, 0.5]], "relaxed_in": "r²SCAN+rVV10", "starting_structure": "a calculated one from the Alexandria database"}, "ground_state": {"method": "r²SCAN+rVV10", "program": "dft", "energy_above_hull_meV_per_atom": 57, "magnetic_order": "none"}, "notes_on_the_results": {"notes": ["By Löwdin's projections, Sb's valence shell holds 1.57 s and 4.32 p electrons, of which the p orbital along the axis of Vzz holds 1.44 electrons, and the two across it 1.44 each on average. These counts move charge from anions to cations, so they compare only between sites with like neighbours, and to about 0.03 electron. In our tests an imbalance of under 0.2 electron followed the gradient poorly. In a few test crystals an s electron was worth about −19 mm/s of shift, and a p electron +1.", "The remaining notes are on the crystal's structure and ground state.", "The crystal lies 57 meV per atom above another structure of this formula, one from Alexandria in space group Pnma."]}, "run_times": {"this_property": ["r²SCAN+rVV10 single point with electric field gradients (10 atoms, 160 k-points): 4 s on 16 vCPUs (AMD EPYC).", "r²SCAN+rVV10 single point (10 atoms, 160 k-points): 14 s on 16 vCPUs (Intel Xeon).", "Together these used 4.8 vCPU-minutes."]}}